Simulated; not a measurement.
{"formula": "SnHPO3", "space_group": "Cc", "property": "Seebeck coefficient against doping and temperature", "of": {"carriers": "holes"}, "method": {"name": "Boltzmann equation at a constant relaxation time, on HSE06's bands with spin–orbit coupling, as our own script fitted them to its levels and r²SCAN's", "program": "The DFT code and BoltzTraP2 26.3.1", "known_error": "In our only tests with gaps over 1 eV in r²SCAN, on three oxides and TiCoSb, whose gaps reach 2.2 eV, it fell short of all 14 measured coefficients, typically by a third."}, "notes": ["BoltzTraP2 interpolated the bands from 383 k-points that symmetry leaves distinct, and misses further points near the edges by about 1 meV.", "Each mass is that of one parabolic band with as many holes and the same conductivity or Seebeck coefficient.", "The values without an axis are for grains of all orientations side by side. In so low a symmetry the axes are the conductivity's principal ones, which are found anew at each doping and temperature.", "While one sign of carrier conducts, the coefficient depends on how the relaxation time changes with energy, and not on its length. The second set of values has scattering in proportion to the density of states, which in doped crystals missed measurements by more, nearly always falling short, and sometimes had the wrong sign.", "The highest power factor is sought among the dopings of 10¹⁷ to 10²¹ per cm³ that give the coefficient the carriers' own sign, and leave the Fermi level within 0.5 eV of the gap.", "Doping only moves the Fermi level in the static crystal's bands, which is crude at 10²¹ per cm³. Phonon drag and polarons are left out, and whether the crystal can be so doped or so heated isn't calculated.", "The remaining notes are on the crystal's structure and ground state.", "The gap in r²SCAN+rVV10 is typically 20 to 30% too narrow, by our tests."], "values": {"net_doping_per_cm3": [1e+18, 1e+19, 1e+20, 1e+21], "seebeck_coefficient_microvolt_per_K": {"300 K": [567, 370, 180, 48], "600 K": [650, 452, 257, 92], "900 K": [699, 501, 305, 125]}, "seebeck_coefficient_with_scattering_by_density_of_states_microvolt_per_K": {"300 K": [527, 330, 144, 17], "600 K": [605, 407, 212, 47], "900 K": [650, 452, 255, 77]}, "seebeck_coefficient_by_axis_microvolt_per_K": {"best conducting": {"300 K": [565, 367, 177, 45], "600 K": [646, 448, 253, 85], "900 K": [692, 494, 298, 116]}, "second": {"300 K": [564, 366, 176, 46], "600 K": [645, 447, 252, 91], "900 K": [696, 498, 302, 128]}, "third": {"300 K": [606, 407, 213, 67], "600 K": [694, 496, 299, 121], "900 K": [743, 545, 347, 154]}}, "conductivity_over_relaxation_time_1e18_per_ohm_m_s": {"300 K": [0.022, 0.22, 2.2, 18], "600 K": [0.02, 0.2, 2.0, 17], "900 K": [0.018, 0.18, 1.8, 15]}, "conductivity_over_relaxation_time_by_axis_1e18_per_ohm_m_s": {"best conducting": {"300 K": [0.042, 0.42, 4.1, 32], "600 K": [0.037, 0.37, 3.6, 29], "900 K": [0.032, 0.32, 3.2, 26]}, "second": {"300 K": [0.021, 0.21, 2.0, 16], "600 K": [0.018, 0.18, 1.8, 15], "900 K": [0.016, 0.16, 1.6, 13]}, "third": {"300 K": [0.0047, 0.047, 0.52, 7.0], "600 K": [0.0059, 0.059, 0.61, 7.0], "900 K": [0.0065, 0.065, 0.66, 6.9]}}, "fermi_level_below_the_valence_band_top_eV": {"300 K": [-0.11, -0.05, 0.02, 0.19], "600 K": [-0.27, -0.15, -0.02, 0.17], "900 K": [-0.46, -0.28, -0.09, 0.15]}, "conductivity_mass_in_electron_masses": {"300 K": [1.3, 1.3, 1.3, 1.6], "600 K": [1.4, 1.4, 1.4, 1.7], "900 K": [1.5, 1.5, 1.6, 1.8]}, "seebeck_mass_in_electron_masses": {"300 K": [1.8, 1.8, 1.7, 1.6], "600 K": [1.7, 1.7, 1.7, 1.6], "900 K": [1.6, 1.6, 1.6, 1.6]}, "highest_power_factor_over_relaxation_time_1e10_W_per_m_K2_s": {"300 K": 7.3, "600 K": 17, "900 K": 26}, "doping_at_that_power_factor_per_cm3": {"300 K": 1e+20, "600 K": 4e+20, "900 K": 6e+20}, "seebeck_coefficient_at_that_power_factor_microvolt_per_K": {"300 K": 151, "600 K": 156, "900 K": 166}, "gap_of_these_bands_eV": 4.37}, "structure": {"cell": {"a": 7.053, "b": 12.112, "c": 4.649, "beta": 122.48}, "sites": [["Sn", "4a", 0, 0.1333, 0], ["H", "4a", 0.055, 0.44, 0.5662], ["P", "4a", 0.3983, 0.1381, 0.8413], ["O", "4a", 0.0363, 0.2803, 0.2772], ["O", "4a", 0.2231, 0.0745, 0.5239], ["O", "4a", 0.2953, 0.1937, 0.0248]], "relaxed_in": "r²SCAN+rVV10", "starting_structure": "a measured one from the Crystallography Open Database"}, "ground_state": {"method": "r²SCAN+rVV10", "program": "dft", "energy_above_hull_meV_per_atom": 6, "magnetic_order": "none"}, "notes_on_the_results": {"notes": ["The bands are r²SCAN's, corrected by a fit to HSE06's own levels at 50 k-points. Near the edges the fit misses a point that is left out of it by about 1 meV, on average.", "The bands have a gap of 4.37 eV, against a gap of 3.77 eV in r²SCAN with spin–orbit coupling.", "Within 0.3 eV of their top, the valence bands have maxima at Γ (one valley)."]}, "run_times": {"this_property": ["r²SCAN single point, 2 runs (12 atoms): 9 s (60 k-points) and 21 s (216 k-points) on 4 vCPUs (AMD EPYC).", "r²SCAN single point with band energies (12 atoms, 60 k-points, bands at 119 k-points): 11 s on 16 vCPUs (AMD EPYC).", "r²SCAN single point with band energies, 2 runs (12 atoms, 60 k-points): 11 s (bands at 17 k-points) and 14 s (bands at 32 k-points) on 4 vCPUs (AMD EPYC).", "r²SCAN+SOC single point with band energies, 6 runs (12 atoms, 60 k-points): from 10 s (bands at 13 k-points) to 39 s (bands at 146 k-points) on 16 vCPUs (AMD EPYC), summing to 2.1 min.", "Gaussian-process model of a hybrid's correction to the bands, 3 runs: 1 to 2 s each on 4 vCPUs (AMD EPYC), summing to 5 s.", "HSE06+SOC single point with band energies, 2 runs (12 atoms, 36 k-points, light settings): 1.8 min (bands at 16 k-points) and 2.1 min (bands at 20 k-points) on 16 vCPUs (AMD EPYC).", "BoltzTraP2, band interpolation and Boltzmann transport (12 atoms, 8 bands, 383 irreducible k-points): 8 s on 4 vCPUs (AMD EPYC).", "BoltzTraP2, band interpolation and search for valleys (12 atoms, 8 bands, 383 irreducible k-points): 5 s on 4 vCPUs (AMD EPYC).", "Together these used 1.7 vCPU-hours."]}}